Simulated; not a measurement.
{"formula": "Rb2VF5", "space_group": "P4/mmm", "property": "refractive index and optical absorption", "method": {"name": "r²SCAN+U by independent particles, moved to HSE06's gap, without excitons, local fields, phonons or spin–orbit coupling", "program": "dft", "known_error": "We have no test on magnets, and in our tests on 54 other crystals with direct gaps over 1.2 eV, it missed the refractive index measured below the gap by 3% on average."}, "notes": ["In a magnet one shift for all transitions is crude, and those within an ion's own shell, which colour many such crystals, are missing.", "The onsets share the error of HSE06's gap. In our tests on 44 magnetic insulators of 3d metals, HSE06 missed the measured gap, mostly an edge of absorption, by 0.7 eV on average, and was usually too wide.", "The remaining notes are on the crystal's structure and ground state.", "In our tests on five chlorides and bromides, the gap in r²SCAN with a U was up to 1.5 eV too narrow. We have tested no fluoride, whose gap may be several eV too narrow.", "r²SCAN+U can choose the wrong magnetic order, or give one to a crystal that really has none."], "structure": {"cell": {"a": 6.173, "c": 3.994}, "sites": [["Rb", "2e", 0, 0.5, 0.5], ["V", "1a", 0, 0, 0], ["F", "1b", 0, 0, 0.5], ["F", "4j", 0.2189, 0.2189, 0]], "relaxed_in": "r²SCAN+U (U = 1 eV on V)", "starting_structure": "a calculated one, made by putting other elements into a structure from the Materials Project or the Crystallography Open Database and relaxing it with the learned potential PET-OMat"}, "values": {"refractive_index_at_long_wavelengths": 1.43, "electronic_permittivity": 2.04, "refractive_index_at_589_nm": 1.44, "refractive_index_at_589_nm_by_polarisation": {"across c": 1.45, "along c": 1.42}, "birefringence_at_long_wavelengths": 0.03, "birefringence_at_589_nm": 0.032, "abbe_number": 78, "onset_of_direct_absorption_at_1_per_μm_eV": 6.21, "onset_above_band_gap_eV": 2.43, "onset_of_direct_absorption_at_10_per_μm_eV": 6.24, "direct_absorption_at_589_nm_per_μm": 0, "efficiency_of_an_ideal_solar_cell_0.5_μm_thick_by_direct_absorption_percent": 0.0}, "ground_state": {"method": "r²SCAN+U", "program": "dft", "energy_above_hull_meV_per_atom": 0, "magnetic_order": "antiferromagnetic"}, "notes_on_the_results": {"notes": ["Every transition is moved up by 1.74 eV, which makes the least direct gap 3.79 eV, as in HSE06. That is also its band gap, to within 0.02 eV.", "The transition across r²SCAN+U's least direct gap is forbidden or nearly so: its Kane energy 2|p|²/m is under 0.01 eV. No transition at that point up to 3.0 eV higher has a mean Kane energy of 1 eV.", "Direct absorption that is under 1 per μm, but can still matter in a thick piece, begins at the least direct gap of 3.79 eV.", "Some polarisation reaches 1 per μm at 6.20 eV, and each has done so by 7.38 eV. But they don't all reach it at once until 9.41 eV. By axis, it is first reached at 7.37 eV across c and 6.20 eV along c.", "Up to 11 eV, the mean ε₂, smoothed by 0.1 eV, has 7 peaks, of which the lowest in energy and the most prominent are 0.28 at 6.3 eV, 0.99 at 7.5 eV, 1.5 at 9.6 eV and 2.3 at 10.3 eV."]}, "run_times": {"this_property": ["HSE06 single point with band energies (16 atoms, 3×3×3 k-mesh, bands at 5 k-points, spin-polarised): 20 s on 16 vCPUs (AMD EPYC).", "r²SCAN+U single point with independent-particle optics (16 atoms, 5×5×5 k-mesh, 136 bands, k·p interpolation between the k-points, spin-polarised): 83 s on 4 vCPUs (AMD EPYC).", "r²SCAN+U single point with independent-particle optics (16 atoms, 5×5×5 k-mesh, 1 k-point for the optics, 36 empty bands, spin-polarised): 22 s on 4 vCPUs (AMD EPYC).", "Together these used 12 vCPU-minutes."]}}